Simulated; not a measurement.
{"formula": "Hf6Cu7Zn16", "space_group": "Fm-3m", "property": "Bader charges", "method": {"name": "r²SCAN, with Bader's analysis of the density", "program": "our DFT code", "known_error": "In our tests on over 100 crystals, our DFT code's and VASP's mean charges of an element differed by 0.01 e in the median, and by about 0.3 e at most, in perchlorates, where our DFT code's match a calculation with all the electrons."}, "notes": ["Sites are numbered by element in the order of the structure's list, and are given only where an element's atoms differ by 0.05 e or more.", "A Bader charge is not an oxidation state: in a salt it's usually smaller, and in an alloy it also counts how the atoms share the space.", "Our own script averages the atoms' charges, and gives any maximum of the density on a bond between two like atoms of a non-metal or metalloid to those atoms.", "Electrons between the atoms, as in an electride, count as an atom's unless the density has a maximum there.", "The values leave out spin–orbit coupling."], "values": {"mean_charges_e": {"Hf": 1.29, "Cu": -0.52, "Zn": -0.26}, "charges_of_unlike_sites_e": {"Cu1": -0.33, "Cu2": -0.56, "Zn1": -0.11, "Zn2": -0.4}, "mean_basin_volumes_Å3": {"Hf": 16.2, "Cu": 14.0, "Zn": 14.3}}, "structure": {"cell": {"a": 11.923}, "sites": [["Hf", "24e", 0.3059, 0, 0], ["Cu", "4a", 0, 0, 0], ["Cu", "24d", 0, 0.25, 0.25], ["Zn", "32f", 0.1198, 0.1198, 0.1198], ["Zn", "32f", 0.3327, 0.3327, 0.3327]], "relaxed_in": "r²SCAN", "starting_structure": "a calculated one from the Materials Project"}, "ground_state": {"method": "r²SCAN", "program": "our DFT code", "energy_above_hull_meV_per_atom": 0, "magnetic_order": "none"}, "run_times": {"this_property": ["Our DFT code, r²SCAN single point with Bader charges (29 atoms, 6×6×6 k-mesh): 38 s on 16 vCPUs (AMD EPYC)."]}}